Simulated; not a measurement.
{"formula": "SrY2Si3O10", "space_group": "P-1", "property": "point defect", "of": {"defect": "interstitial O"}, "method": {"name": "r²SCAN supercell at one k-point, searched from several starting structures in PBEsol, corrected for its size, and set against HSE06's band edges", "program": "VASP 6.6.1, with our DFT code for the band edges and the permittivity, and pydefect 0.10.1 for the correction"}, "notes": ["Charges from +2 to −2 were calculated, in a supercell of 64 atoms whose images lie 9.5 Å apart. There, at one mean-value k-point, away from Γ, VASP relaxed 16 defect structures with PBEsol, and then, with r²SCAN, the best at each charge that the defect held. A relaxation stops, often at its first step in the second functional, once it is predicted to gain under 4 meV more in the first or 8 meV in the second, and that gain is counted. One that runs out of steps may have up to 50 meV left. The size correction (after Kumagai and Oba) uses a static permittivity of 8.7 to 11.2 by axis.", "The remaining notes are on the crystal's structure and ground state.", "The gap in r²SCAN is typically 20 to 30% too narrow, by our tests."], "caution": "Some of these results are doubtful; see the notes after them.", "structure": {"cell": {"a": 6.763, "b": 6.901, "c": 9.281, "alpha": 72.31, "beta": 86.39, "gamma": 88.05}, "sites": [["Sr", "2i", 0.0977, 0.4057, 0.3179], ["Y", "2i", 0.3406, 0.237, 0.6903], ["Y", "2i", 0.3609, 0.7458, 0.9927], ["Si", "2i", 0.1651, 0.8583, 0.3319], ["Si", "2i", 0.1726, 0.2272, 0.0412], ["Si", "2i", 0.3791, 0.755, 0.6273], ["O", "2i", 0.0303, 0.2781, 0.618], ["O", "2i", 0.0329, 0.7088, 0.0371], ["O", "2i", 0.1153, 0.0855, 0.2195], ["O", "2i", 0.2397, 0.8859, 0.4883], ["O", "2i", 0.2698, 0.5445, 0.7169], ["O", "2i", 0.3184, 0.3994, 0.0656], ["O", "2i", 0.3226, 0.1029, 0.9546], ["O", "2i", 0.3308, 0.7427, 0.2506], ["O", "2i", 0.3862, 0.8945, 0.7404], ["O", "2i", 0.4116, 0.2929, 0.4482]], "relaxed_in": "r²SCAN", "starting_structure": "a measured one from the Crystallography Open Database"}, "values": {"host_band_gap_eV": 6.82, "stable_charges": [1, 0, -1, -2], "further_charges_may_be_stable": true, "transition_levels": [{"charges": "+1/0", "above_valence_band_eV": 1.27, "below_conduction_band_eV": 5.55}, {"charges": "0/-1", "above_valence_band_eV": 2.79, "below_conduction_band_eV": 4.03}, {"charges": "-1/-2", "above_valence_band_eV": 2.84, "below_conduction_band_eV": 3.98}], "formation_energy_with_fermi_level_at_valence_band_top_eV": {"+1": 1.64, "0": 2.92, "-1": 5.71, "-2": 8.54}, "formation_energy_with_fermi_level_in_mid_gap_eV": 1.73, "growth_for_these_energies": {"favours_the_defect": "most", "chemical_potentials_from_elements_at_0_K_eV": {"O": -1.1}, "in_equilibrium_with": ["O₂ gas at 1000 K and 1 bar"]}, "opposite_growth": {"chemical_potentials_from_elements_at_0_K_eV": {"O": -4.66}, "in_equilibrium_with": ["elemental Si", "solid SrSiO₃ from the Materials Project", "solid SrY₄Si₃O₁₃ (structure by analogy)"], "adds_to_formation_energy_eV": 3.56}, "unpaired_electrons": {"+1": 1, "0": 0, "-1": 1, "-2": 0}, "capture_of_a_carrier": {"charge_before": -1, "captures": "electron", "zero_phonon_line_eV": 3.98, "relaxation_energy_eV": 2.31, "mean_phonon_energy_meV": null, "huang_rhys_factor": null, "classical_barrier_to_nonradiative_capture_eV": null, "emission_peak_if_radiative_eV": 1.67, "emission_width_at_300_K_eV": 1.0}}, "ground_state": {"method": "r²SCAN", "program": "our DFT code", "energy_above_hull_meV_per_atom": 0, "magnetic_order": "none"}, "notes_on_the_results": {"notes": ["Aligned by the mean electrostatic potential, HSE06's valence-band top lies 0.81 eV below r²SCAN's, and its conduction-band bottom 0.26 eV above r²SCAN's, whose gap is 5.74 eV with the supercell's settings. Unless it is said below, a deep level stays put while those edges move, so its depth changes by that edge's shift.", "At a charge of −2, it has 2 Si at 1.85 to 1.90 Å, 1 Y at 2.39 Å and 1 Sr at 2.74 Å. At a charge of −1, with one unpaired electron and 89% of the atoms' spin on two O, it has 1 Si at 1.75 Å, 1 O at 2.05 Å, 1 Y at 2.22 Å and 1 Sr at 2.53 Å, and one O atom has moved 0.7 Å away from it. At a charge of 0, it has 1 O at 1.56 Å and 1 Si at 1.78 Å. At a charge of +1, with one unpaired electron and 56% of the atoms' spin on one O, it has 1 O at 1.37 Å. At a charge of +2, it has 1 O at 1.38 Å.", "From its element at 0 K, whatever else that would form, it costs 1.10 eV less.", "At a charge of −1 the defect can capture an electron from the conduction-band bottom, which frees 3.98 eV. The atoms then rearrange, by 24.6 amu^½ Å in mass-weighted distance, and give 2.31 eV to phonons, so the emission peaks at 1.67 eV. Of that relaxation, 0.53 eV is the correction for the cell's size, mostly for the ions' polarisation beyond it. The motion and its forces are only those within the cell. An atom moves by 1.5 Å or more, so that distance is too long if a like site lies nearer. By the forces that set off that motion, the phonons' mean energy is 69 meV, and so the Huang–Rhys factor is 34. That makes the band 0.94 eV wide at half its height in the cold, and 1.00 eV at 300 K. The two states' parabolas cross 0.30 eV up, which is the classical barrier to capture without light. Any error in HSE06's gap passes into these energies. One pair of parabolas doesn't describe so long a move, so the phonons' energy, the Huang–Rhys factor and the barrier can't be trusted. The electron is taken from its band's edge, though by this method it first traps itself in this crystal, by 0.49 eV, which would lower the zero-phonon line by as much. In our tests in GaN, this method's emission peaks were 0.15 to 0.9 eV too low.", "At a charge of +2, but for the move of the valence-band top to HSE06's, holes are bound hardly more deeply than in the perfect crystal, if at all, and may lie on the host. So that charge isn't counted. Whether a charge more positive than +1 is stable isn't known, since that turns on an energy that this method can't give.", "These numbers aren't settled, and are only for information. With the Fermi level at the valence-band top, the formation energy came out at 1.64 eV at a charge of +2. Counted from the valence-band top, the runs put the level (+2/+1) at 0.01 eV.", "O₂ is taken as no richer than at 1000 K and 1 bar, and all else is at 0 K. With the Fermi level less than 2.54 eV below the conduction-band bottom its energy is below zero, so it would form until it had pushed the Fermi level back.", "The charge −1 is stable by only 0.02 eV, which is within this method's error, so it may not be stable at all. Each charge's spin was chosen at a k-point that splits degenerate levels, and in PBEsol unless another came close there, so a higher one may be the true one. Only its likeliest places were calculated, so a lower one may have been missed. Only the nearest neighbours are listed, so longer bonds may be left out. HSE06 often makes so wide a gap too narrow, by a few tenths of an eV or, in the widest, by over 2 eV, so levels may lie further from one edge or both than is given, and one just inside the true gap may be missed. The edges' error also passes into the formation energies of charged states, and of those with a shallow or localised carrier."], "on_the_method": {"known_error": "This sort of defect wasn't checked systematically, but donors' levels deeper than 0.1 eV were 0.4 eV from measured ones on average, and anion vacancies' 0.6 eV; formation energies were 0.5 eV off for Schottky and Frenkel pairs, nearly all in halides, and a like calculation of neutral oxygen vacancies was 0.8 eV off."}}, "run_times": {"this_property": ["Our DFT code, r²SCAN single point (32 atoms, 24 k-points): 6 s on 16 vCPUs (AMD EPYC).", "Our DFT code, HSE06 single point with band energies (32 atoms, 18 k-points, bands at 1 k-point): 2.8 min on 16 vCPUs (AMD EPYC).", "Our DFT code, r²SCAN single point with band energies (32 atoms, 54 k-points, bands at 4 k-points): 13 s on 16 vCPUs (Intel Xeon).", "Our DFT code, r²SCAN DFPT Γ-point phonons, permittivity and Born charges with their ground state (32 atoms, 24 k-points, further k-points of its own for the field's response): 86 s on 16 vCPUs (AMD EPYC).", "pydefect, finite-size charge corrections, 17 runs: 2 to 3 s each on 4 vCPUs (AMD EPYC), summing to 40 s.", "Its runs, timed or not, include those on the perfect crystal, and any on an element, but not those behind its hull of competing phases."]}}